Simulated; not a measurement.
{"formula": "LaCe2GeN5", "space_group": "I4/mcm", "property": "effective masses", "method": {"name": "r²SCAN without spin–orbit coupling or phonons, as the bare bands' conductivity masses, averaged over each edge's carriers at 300 K", "program": "The DFT code and BoltzTraP2 26.3.1"}, "notes": ["A carrier's mass is the harmonic mean over directions.", "The distance to the next band is the least at one k-point, among the states within 0.1 eV of the edge.", "A density-of-states mass gives the effective density of states at 300 K, and can lie under the conductivity mass where a band isn't parabolic.", "Coordinates of k are in the reciprocal axes of the conventional cell."], "caution": "Some of these results are doubtful; see the notes after them.", "structure": {"cell": {"a": 6.661, "c": 11.299}, "sites": [["La", "4a", 0, 0, 0.25], ["Ce", "8h", 0.1819, 0.6819, 0], ["Ge", "4b", 0, 0.5, 0.25], ["N", "4c", 0, 0, 0], ["N", "16l", 0.1484, 0.6484, 0.358]], "relaxed_in": "r²SCAN", "starting_structure": "a calculated one from the Alexandria database"}, "values": {"electron_mass_mₑ": 12, "electron_masses_by_direction_mₑ": {"in the ab plane": 10, "along c": 16}, "electron_density_of_states_mass_mₑ": 10, "effective_density_of_conduction_states_at_300_K_per_cm3": 8.2e+20, "conduction_bottom_at": "Γ", "distance_to_the_next_conduction_band_eV": 0.02, "hole_mass_mₑ": 0.65, "hole_masses_by_direction_mₑ": {"in the ab plane": 0.74, "along c": 0.51}, "hole_density_of_states_mass_mₑ": 0.63, "effective_density_of_valence_states_at_300_K_per_cm3": 1.3e+19, "valence_top_at": "zone-boundary point k = (0, 0, 1)", "distance_to_the_next_valence_band_eV": 0.22}, "ground_state": {"method": "r²SCAN", "program": "dft", "energy_above_hull_meV_per_atom": 0, "magnetic_order": "none"}, "notes_on_the_results": {"notes": ["HSE06 puts the conduction bottom at zone-boundary point k = (0, 0, 1), so the electrons' masses may differ from these.", "The gap of these bands, 0.99 eV, is well under HSE06's with spin–orbit coupling, 1.79, so their edges may be other states than the real ones, or have other shapes.", "The conduction band may be cerium's 4f, which r²SCAN misplaces.", "The remaining notes are on the crystal's structure and ground state.", "At its size, the gap in r²SCAN is typically 20 to 40% too narrow, by our tests, and can be under half the real one."], "on_the_method": {"known_error": "We have no test on bands as narrow as its electrons', whose masses depend strongly on the functional, and whose real carriers often hop as small polarons."}}, "run_times": {"this_property": ["r²SCAN single point with band energies (18 atoms, 5×5×5 k-mesh, bands at 27 k-points): 20 s on 4 vCPUs (Intel Xeon).", "r²SCAN single point with band energies, 4 runs (18 atoms, 5×5×5 k-mesh): from 19 s (bands at 138 k-points) to 43 s (bands at 320 k-points) on 16 vCPUs (Intel Xeon), summing to 2.1 min.", "BoltzTraP2, band interpolation and Boltzmann transport (18 atoms, 19 bands, 320 irreducible k-points): 8 s on 4 vCPUs (AMD EPYC).", "Together these used 35 vCPU-minutes."]}}